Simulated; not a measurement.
{"formula": "Cs3VF8", "space_group": "P6_3mc", "property": "refractive index and optical absorption", "method": {"name": "r²SCAN by independent particles, moved to HSE06's gap, without excitons, local fields, phonons or spin–orbit coupling", "program": "dft", "known_error": "In our tests on 54 crystals with direct gaps over 1.2 eV, it missed the refractive index measured below the gap by 3% on average, while Abbe numbers were about a quarter too high, and absorption near the edge was often only half the measured."}, "notes": ["The onsets share the error of HSE06's gap. We have no test on such crystals, and in our tests on other compounds of early transition metals HSE06 was usually wider than the measured gap, mostly an edge of absorption, by 0.4 to 1.0 eV."], "caution": "Some of these results are doubtful; see the notes after them.", "structure": {"cell": {"a": 8.677, "c": 7.631}, "sites": [["Cs", "6c", 0.1565, 0.8435, 0], ["V", "2b", "1/3", "2/3", 0.467], ["F", "2a", 0, 0, 0.2554], ["F", "2b", "1/3", "2/3", 0.9573], ["F", "6c", 0.2354, 0.7646, 0.5992], ["F", "6c", 0.4306, 0.5694, 0.3321]], "relaxed_in": "r²SCAN", "starting_structure": "a calculated one from the Alexandria database"}, "values": {"refractive_index_at_long_wavelengths": 1.63, "electronic_permittivity": 2.67, "refractive_index_at_589_nm": 1.11, "refractive_index_at_589_nm_by_polarisation": {"across c": 1.6, "along c": 0.13}, "birefringence_at_long_wavelengths": 0.086, "birefringence_at_589_nm": 1.467, "abbe_number": null, "onset_of_direct_absorption_at_1_per_μm_eV": 1.76, "onset_above_band_gap_eV": 0.07, "onset_of_direct_absorption_at_10_per_μm_eV": 2.0, "direct_absorption_at_589_nm_per_μm": 9.2, "efficiency_of_an_ideal_solar_cell_0.5_μm_thick_by_direct_absorption_percent": 14.8}, "ground_state": {"method": "r²SCAN", "program": "dft", "energy_above_hull_meV_per_atom": 28, "magnetic_order": "none"}, "notes_on_the_results": {"notes": ["Every transition is moved up by 1.16 eV, which makes the least direct gap 1.71 eV, as in HSE06. That is also its band gap, to within 0.02 eV.", "The transition across r²SCAN's least direct gap, at M, is forbidden or nearly so: its Kane energy 2|p|²/m is under 0.01 eV. No transition at that point up to 3.0 eV higher has a mean Kane energy of 1 eV.", "The polarisations' onsets lie close together: their spread, from where one reaches 1 per μm to where all do, is 0.07 eV.", "Up to 9 eV, the mean ε₂, smoothed by 0.1 eV, has 5 peaks, of which the lowest in energy and the most prominent are 1.3 at 2.0 eV, 7.5 at 5.6 eV, 1.5 at 6.7 eV and 4.1 at 8.6 eV.", "Light of 589 nm lies above the direct gap, so the index there is the real part of a complex one, which we haven't tested and which can change fast with the wavelength. The mean index doesn't rise from 656 nm to 486, where it is 1.78 and 1.50, so it has no Abbe number.", "The mean indices, the absorption, its onsets and the efficiency are from n and k averaged over the three principal polarisations, whose permittivities are the eigenvalues of the complex tensor. The electronic permittivity is the mean of those eigenvalues in the static limit, and so needn't be the mean index squared. At 589 nm the three polarisations have indices of 0.13, 1.60 and 1.60, and coefficients 4πk/λ of 27, 0.06 and 0.06 per μm. Where the polarisations differ much, a real film or powder can be far from their mean, depending on its grains' size and orientation. For the first polarisation, ε₁ is negative, and a flat face would reflect 82% of the light, so the coefficient says how fast light dies away inside the crystal, and not how much of a beam is absorbed. Strong transitions at lower photon energies push at least one polarisation's ε₁ near or below zero there. Local fields and those transitions' lifetimes would move and weaken that resonance, so the values at this wavelength are only rough.", "Sunlight (AM1.5G) offers 22.7 mA/cm² above the band gap of 1.69 eV, of which a film 500 nm thick on a mirror, with no reflection at its front, absorbs 11.7. With only the radiative loss of a perfect absorber with that gap, a film's efficiency would be 14.8%. That is as uncertain as the absorption near the edge.", "At photon energies where a polarisation has a negative ε₁ and an ε₂ under 0.05, it reflects light and hardly absorbs it, so its k counts as zero in the absorption, the onsets and the efficiency.", "The shift exceeds the gap that it corrects, so the strength of the absorption near the edge is uncertain.", "The remaining notes are on the crystal's structure and ground state.", "At its size, the gap in r²SCAN is typically 20 to 40% too narrow, by our tests, and can be under half the real one."]}, "run_times": {"this_property": ["HSE06 single point with band energies (24 atoms, 36 k-points, bands at 2 k-points): 1.9 min on 16 vCPUs (Intel Xeon).", "r²SCAN single point with independent-particle optics (24 atoms, 80 k-points, 201 bands, k·p interpolation between the k-points): 3.0 min on 4 vCPUs (Intel Xeon).", "r²SCAN single point with independent-particle optics (24 atoms, 80 k-points, 1 k-point for the optics, 44 empty bands): 1.7 min on 4 vCPUs (Intel Xeon).", "Together these used 49 vCPU-minutes."]}}